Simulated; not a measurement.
{"formula": "KTeOF3", "space_group": "P4_2/n", "property": "elastic stiffness", "method": {"name": "r²SCAN, from the stresses under strains of about 1% with the atoms relaxed, at 0 K", "program": "dft", "known_error": "In our tests of r²SCAN on semiconductors and insulators without moments, the bulk modulus was typically 6% from the measured one (167 crystals), and the shear modulus 4%, mostly too high (57)."}, "notes": ["The constants are the independent ones, in Voigt's notation, with x along a and y in the plane of a and b.", "The first three moduli are a polycrystal's, as Hill's means of Reuss's and Voigt's bounds, and they give the sound speeds and the Debye temperature. The hydrostatic bulk modulus is a single crystal's, in the limit of zero pressure. The minimum conductivity is Cahill's estimate of what vibrations alone would carry in the same solid fully disordered, at high temperature, and isn't the crystal's.", "An elastically stable crystal can still have unstable vibrations.", "The values leave out spin–orbit coupling.", "The remaining notes are on the crystal's structure and ground state.", "The gap of a halide in r²SCAN is typically 25 to 35% too narrow, by our tests."], "values": {"bulk_modulus_GPa": 25.3, "shear_modulus_GPa": 12.8, "young_modulus_GPa": 32.9, "poisson_ratio": 0.28, "elastically_stable": true, "elastic_constants_GPa": {"C11": 47.7, "C12": 14.5, "C13": 12.9, "C33": 52.1, "C44": 9.3, "C66": 12.5, "C16": -0.6}, "density_g_per_cm3": 3.97, "hydrostatic_bulk_modulus_GPa": 25.3, "bulk_modulus_bounds_GPa": [25.3, 25.3], "shear_modulus_bounds_GPa": [12.3, 13.4], "universal_anisotropy_index": 0.45, "bulk_over_shear_modulus": 1.98, "young_moduli_along_x_y_z_GPa": [41.6, 41.6, 46.7], "linear_compressibilities_along_x_y_z_per_TPa": [13.5, 13.5, 12.5], "longitudinal_sound_speed_km_per_s": 3.27, "transverse_sound_speed_km_per_s": 1.8, "mean_sound_speed_km_per_s": 2.0, "debye_temperature_K": 233, "minimum_lattice_thermal_conductivity_W_per_m_K": 0.58}, "structure": {"origin_choice": 2, "cell": {"a": 10.078, "c": 7.896}, "sites": [["K", "2a", 0.25, 0.25, 0.25], ["K", "2b", 0.25, 0.25, 0.75], ["K", "4c", 0, 0, 0], ["Te", "8g", 0.0939, 0.6192, 0.0397], ["O", "8g", 0.004, 0.0304, 0.6506], ["F", "8g", 0.0105, 0.2356, 0.3918], ["F", "8g", 0.0692, 0.256, 0.9887], ["F", "8g", 0.1055, 0.6888, 0.2796]], "relaxed_in": "r²SCAN", "starting_structure": "a measured one from the Crystallography Open Database"}, "ground_state": {"method": "r²SCAN", "program": "dft", "energy_above_hull_meV_per_atom": 0, "magnetic_order": "none"}, "run_times": {"this_property": ["r²SCAN relaxation in a fixed cell for the elastic constants, 5 runs (48 atoms, 24 k-points): from 14 s (4 steps) to 49 s (7 steps) on 16 vCPUs (AMD EPYC), summing to 3.0 min."]}}